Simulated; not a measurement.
{"material": "amorphous Al₀.₇Si₀.₃O₁.₆₅ on Si", "family": "amorphous insulators on silicon, germanium and other cubic channels", "design": {"channel": "Si", "host": "Al", "guest": "Si", "share": 0.3, "nitrogen": 0}, "what": "one cell of amorphous Al₀.₇Si₀.₃O₁.₆₅", "formula": "Al32O76Si14", "method": "Quenched from the melt with the learned potential PET-MAD, which also gave the vibrations, and relaxed with its cell in r²SCAN (our DFT code). The gap with vibrations is from one snapshot, so its difference from the gap at rest is noisy. A gap is at Γ. It passes over one filled level for every 20 anions, and up to as many empty ones that are spread over fewer than ten atoms. Our DFT code is version 0.2.0, and VASP is version 6.6.1, in our patched build r10. PET-MAD gives forces in two ways, as the gradient of its energy and by a quicker direct prediction, which needn't agree with it. This cell was quenched with the gradient, and the glasses in the method's own check against measurements with the direct forces. The optical permittivity is from r²SCAN in VASP.", "check_against_measurements": {"summary": "This method failed its check, against internal photoemission from one group on 12 channels and photoemission from seven groups on silicon. Between channels, a change in the insulator's conduction edge over the channel's valence edge was 0.68 eV off (root mean square), where 0.5 was allowed and predicting no change gives 0.70. A change of insulator was 0.69 eV off for electrons, against 0.64, and 0.87 for holes, against 0.92. Without silica, both were about twice as far off as predicting no change. Against internal photoemission, the conduction edges of insulators other than silica lay 0.5 eV too low on silicon, on average, and 0.5 eV too high on germanium. Barriers for holes were 0.7 eV too high on average, and Al₂O₃'s and HfO₂'s on silicon 0.9 to 2.3 eV too high. Nine of the alloy channels weren't compared, SiGe among them. The channel's gap, which the barrier for electrons subtracts, is unchecked, as are the density, the permittivity and the bonds.", "properties": {}}, "caveats": ["By our own rule, a cell is partly crystallised if its cations' strongest Bragg peak is over half a perfect crystal's. Glassy ones have 0.15 to 0.4 of it, and some lie between.", "The hybrid's gaps of these glasses can miss those of real films by about 2 eV either way. Silica's is 9.9 eV against a measured 8.9 (Afanas'ev and Stesmans, 2000)."], "quench_ps": 14.4, "partly_crystallised": false, "density_g_cm3": 2.527, "optical_permittivity_zz": 2.399, "gap_ev": {"r2scan": 4.365, "hse06": 5.464, "dielectric_dependent_pbe0": 7.909, "dielectric_dependent_pbe0_with_vibrations": 7.75}, "cations": {"Al": {"anions_around": 4.188, "median_bond_angstrom": 1.783}, "Si": {"anions_around": 4.0, "median_bond_angstrom": 1.623}}, "largest_force_left_ev_angstrom": 0.032, "structure_from_learned_potential": {"lattice_angstrom": [[11.749, 0.0, 0.0], [0.0, 11.749, 0.0], [0.0, 0.0, 11.749]], "sites_fractional": [["O", 0.372, 0.16, 0.7972], ["O", 0.7953, 0.6269, 0.1147], ["O", 0.8898, 0.4975, 0.9234], ["O", 0.1335, 0.3732, 0.1108], ["Al", 0.7303, 0.7137, 0.8425], ["O", 0.0348, 0.6075, 0.0797], ["O", 0.8433, 0.1268, 0.8614], ["Al", 0.1329, 0.6262, 0.3949], ["Al", 0.6511, 0.9425, 0.2311], ["Si", 0.3549, 0.0811, 0.4528], ["O", 0.8422, 0.1672, 0.4497], ["O", 0.0152, 0.0695, 0.6595], ["O", 0.1624, 0.5379, 0.2726], ["Al", 0.9528, 0.122, 0.9588], ["O", 0.4263, 0.5822, 0.9021], ["Al", 0.141, 0.411, 0.3567], ["O", 0.9209, 0.0013, 0.0417], ["Si", 0.5222, 0.8776, 0.4657], ["O", 0.4346, 0.9798, 0.4895], ["Al", 0.5509, 0.2495, 0.5149], ["O", 0.5352, 0.3804, 0.4169], ["O", 0.6184, 0.8891, 0.5649], ["O", 0.4553, 0.761, 0.4875], ["Al", 0.9839, 0.4828, 0.5762], ["O", 0.3984, 0.5499, 0.5022], ["O", 0.2723, 0.0946, 0.5757], ["Al", 0.7988, 0.7763, 0.1843], ["O", 0.1265, 0.3783, 0.8618], ["O", 0.4263, 0.4401, 0.214], ["O", 0.0762, 0.1208, 0.428], ["Al", 0.9181, 0.0031, 0.1947], ["Al", 0.5172, 0.491, 0.5595], ["O", 0.9993, 0.2408, 0.0307], ["O", 0.6019, 0.0613, 0.1629], ["Al", 0.7736, 0.5568, 0.2461], ["Al", 0.3401, 0.0353, 0.7213], ["O", 0.8116, 0.1937, 0.6709], ["O", 0.2061, 0.5896, 0.8592], ["Al", 0.1425, 0.5221, 0.1247], ["O", 0.5723, 0.4436, 0.0272], ["Si", 0.4864, 0.1999, 0.8576], ["O", 0.4912, 0.6593, 0.1085], ["O", 0.9308, 0.343, 0.5458], ["O", 0.8936, 0.6032, 0.5274], ["Si", 0.42, 0.3988, 0.7248], ["O", 0.2889, 0.4283, 0.7241], ["Si", 0.5553, 0.4164, 0.1573], ["O", 0.6558, 0.541, 0.5203], ["Al", 0.5461, 0.4964, 0.8877], ["O", 0.9631, 0.9326, 0.8184], ["Al", 0.9587, 0.2053, 0.3742], ["Al", 0.9454, 0.8639, 0.9673], ["O", 0.9455, 0.146, 0.2343], ["O", 0.4655, 0.3379, 0.6094], ["O", 0.3882, 0.1405, 0.1688], ["O", 0.0334, 0.3188, 0.3094], ["Al", 0.0537, 0.7979, 0.2165], ["Al", 0.8932, 0.7188, 0.4276], ["O", 0.7448, 0.7205, 0.6902], ["O", 0.1077, 0.8787, 0.9478], ["O", 0.8655, 0.7388, 0.9196], ["O", 0.2783, 0.5731, 0.0732], ["O", 0.8167, 0.457, 0.3453], ["O", 0.5109, 0.5061, 0.7165], ["Al", 0.5782, 0.749, 0.0426], ["Si", 0.2227, 0.8559, 0.0318], ["O", 0.6639, 0.8244, 0.1349], ["O", 0.7006, 0.321, 0.5167], ["O", 0.5966, 0.1257, 0.5691], ["Si", 0.3636, 0.6686, 0.4426], ["O", 0.62, 0.7782, 0.9088], ["O", 0.5634, 0.2792, 0.1871], ["Al", 0.4061, 0.3406, 0.3428], ["Al", 0.0488, 0.2543, 0.1726], ["Al", 0.3883, 0.5901, 0.1834], ["O", 0.4682, 0.9695, 0.7196], ["O", 0.5098, 0.1777, 0.9904], ["O", 0.9365, 0.8058, 0.1195], ["O", 0.8013, 0.93, 0.2473], ["O", 0.025, 0.7206, 0.3449], ["O", 0.0745, 0.5089, 0.6903], ["O", 0.6378, 0.4874, 0.2444], ["Al", 0.7561, 0.8518, 0.6084], ["Al", 0.9062, 0.6149, 0.0112], ["O", 0.3685, 0.659, 0.307], ["Al", 0.1365, 0.2947, 0.9761], ["Si", 0.5192, 0.161, 0.1263], ["O", 0.2652, 0.3406, 0.3682], ["O", 0.7552, 0.9724, 0.6998], ["O", 0.6873, 0.5637, 0.859], ["Si", 0.8214, 0.2582, 0.5492], ["O", 0.4755, 0.3439, 0.8429], ["O", 0.3047, 0.7688, 0.9628], ["O", 0.2717, 0.0325, 0.3579], ["O", 0.2104, 0.9657, 0.7584], ["O", 0.8267, 0.4906, 0.7022], ["O", 0.2551, 0.2093, 0.9994], ["O", 0.1622, 0.1395, 0.1843], ["O", 0.0447, 0.9443, 0.2607], ["Al", 0.6839, 0.4317, 0.4067], ["Al", 0.7384, 0.2143, 0.8006], ["Al", 0.5978, 0.0177, 0.6671], ["Si", 0.3077, 0.6292, 0.9439], ["O", 0.7298, 0.3497, 0.8502], ["O", 0.1823, 0.7976, 0.1473], ["O", 0.7966, 0.6941, 0.3136], ["O", 0.0855, 0.5002, 0.4639], ["O", 0.6028, 0.1532, 0.7955], ["O", 0.8584, 0.8336, 0.5085], ["O", 0.2325, 0.7003, 0.4705], ["Al", 0.1207, 0.0921, 0.5667], ["Al", 0.8829, 0.0498, 0.7295], ["O", 0.2732, 0.9835, 0.0542], ["O", 0.4289, 0.1963, 0.42], ["Al", 0.768, 0.5918, 0.61], ["Si", 0.2725, 0.1174, 0.0961], ["Al", 0.1383, 0.0514, 0.3064], ["Si", 0.7927, 0.4692, 0.8346], ["Si", 0.1695, 0.4784, 0.7809], ["Si", 0.0985, 0.9769, 0.8342], ["O", 0.5758, 0.8917, 0.343], ["O", 0.0831, 0.1005, 0.8893]]}, "structure_after_r2scan": {"lattice_angstrom": [[11.639, -0.208, -0.056], [-0.208, 11.725, 0.128], [-0.056, 0.128, 11.912]], "sites_fractional": [["O", 0.3725, 0.1558, 0.797], ["O", 0.7906, 0.6283, 0.1169], ["O", 0.8898, 0.5016, 0.9309], ["O", 0.1321, 0.3761, 0.1127], ["Al", 0.7292, 0.713, 0.8407], ["O", 0.0311, 0.6133, 0.0894], ["O", 0.847, 0.1264, 0.8582], ["Al", 0.1318, 0.6264, 0.3903], ["Al", 0.6522, 0.9431, 0.2246], ["Si", 0.3551, 0.0774, 0.4535], ["O", 0.8427, 0.1726, 0.4533], ["O", 0.0128, 0.0732, 0.6548], ["O", 0.1585, 0.5367, 0.273], ["Al", 0.9578, 0.1212, 0.9544], ["O", 0.4273, 0.5868, 0.9028], ["Al", 0.1361, 0.4097, 0.3599], ["O", 0.9218, 0.9997, 0.0368], ["Si", 0.5243, 0.8794, 0.4601], ["O", 0.4344, 0.9756, 0.4871], ["Al", 0.548, 0.2524, 0.5203], ["O", 0.5324, 0.3859, 0.4227], ["O", 0.6195, 0.8919, 0.5605], ["O", 0.463, 0.7568, 0.4788], ["Al", 0.9881, 0.4889, 0.5772], ["O", 0.3948, 0.5482, 0.5042], ["O", 0.2729, 0.0879, 0.5731], ["Al", 0.7944, 0.777, 0.1838], ["O", 0.1225, 0.382, 0.865], ["O", 0.4244, 0.4318, 0.2145], ["O", 0.0741, 0.1088, 0.4246], ["Al", 0.9223, 0.9951, 0.1865], ["Al", 0.5161, 0.4938, 0.5611], ["O", 0.0036, 0.2363, 0.0311], ["O", 0.6065, 0.0621, 0.1551], ["Al", 0.7718, 0.5583, 0.2484], ["Al", 0.3413, 0.0317, 0.7214], ["O", 0.8098, 0.1939, 0.6709], ["O", 0.2077, 0.5928, 0.8596], ["Al", 0.139, 0.5249, 0.1271], ["O", 0.5668, 0.4441, 0.0291], ["Si", 0.4876, 0.2002, 0.858], ["O", 0.491, 0.6577, 0.1066], ["O", 0.9291, 0.3517, 0.5566], ["O", 0.8973, 0.6071, 0.5307], ["Si", 0.4191, 0.3995, 0.7256], ["O", 0.2873, 0.4276, 0.7285], ["Si", 0.5547, 0.4134, 0.1579], ["O", 0.6585, 0.5429, 0.5243], ["Al", 0.5423, 0.4973, 0.8913], ["O", 0.9613, 0.9337, 0.8183], ["Al", 0.9566, 0.1907, 0.3689], ["Al", 0.9432, 0.8646, 0.9654], ["O", 0.9452, 0.1372, 0.2312], ["O", 0.4634, 0.3386, 0.6133], ["O", 0.3913, 0.1381, 0.1688], ["O", 0.031, 0.3117, 0.3092], ["Al", 0.0534, 0.7912, 0.2105], ["Al", 0.8922, 0.7198, 0.4262], ["O", 0.7453, 0.7222, 0.6907], ["O", 0.1068, 0.8767, 0.9479], ["O", 0.8633, 0.7384, 0.9207], ["O", 0.2769, 0.5734, 0.073], ["O", 0.8164, 0.4626, 0.3499], ["O", 0.5092, 0.5103, 0.7155], ["Al", 0.5775, 0.7487, 0.0374], ["Si", 0.2239, 0.857, 0.0309], ["O", 0.6605, 0.8255, 0.1312], ["O", 0.7001, 0.3211, 0.5179], ["O", 0.5898, 0.1277, 0.5746], ["Si", 0.3664, 0.6648, 0.4375], ["O", 0.6212, 0.7772, 0.9056], ["O", 0.5712, 0.2775, 0.184], ["Al", 0.4019, 0.3434, 0.3501], ["Al", 0.0493, 0.2511, 0.1729], ["Al", 0.3898, 0.5835, 0.1821], ["O", 0.4672, 0.964, 0.7199], ["O", 0.5076, 0.179, 0.99], ["O", 0.933, 0.8075, 0.1178], ["O", 0.8021, 0.9272, 0.2439], ["O", 0.0232, 0.7189, 0.3422], ["O", 0.0793, 0.5151, 0.6898], ["O", 0.6356, 0.4867, 0.2445], ["Al", 0.7568, 0.8532, 0.606], ["Al", 0.9024, 0.6181, 0.0167], ["O", 0.3743, 0.6473, 0.3052], ["Al", 0.1394, 0.3009, 0.9807], ["Si", 0.5225, 0.1612, 0.1238], ["O", 0.2605, 0.3417, 0.3766], ["O", 0.7547, 0.9711, 0.6977], ["O", 0.6862, 0.5619, 0.8622], ["Si", 0.8225, 0.2617, 0.551], ["O", 0.4759, 0.3452, 0.843], ["O", 0.3067, 0.7727, 0.964], ["O", 0.2724, 0.0295, 0.3576], ["O", 0.2076, 0.9635, 0.7572], ["O", 0.8268, 0.4975, 0.7107], ["O", 0.2581, 0.2173, 0.0029], ["O", 0.1645, 0.139, 0.1843], ["O", 0.0479, 0.9383, 0.2536], ["Al", 0.6842, 0.4355, 0.4133], ["Al", 0.7417, 0.2148, 0.8008], ["Al", 0.5966, 0.0125, 0.6635], ["Si", 0.3095, 0.6326, 0.9455], ["O", 0.7354, 0.3468, 0.8554], ["O", 0.1849, 0.7963, 0.1459], ["O", 0.7936, 0.6956, 0.3131], ["O", 0.086, 0.5006, 0.4634], ["O", 0.6029, 0.1559, 0.7991], ["O", 0.8555, 0.8323, 0.5052], ["O", 0.2366, 0.7029, 0.4593], ["Al", 0.1199, 0.0862, 0.5633], ["Al", 0.8827, 0.0535, 0.7284], ["O", 0.273, 0.9876, 0.0504], ["O", 0.4274, 0.1977, 0.4225], ["Al", 0.7719, 0.5949, 0.6145], ["Si", 0.2738, 0.1201, 0.0956], ["Al", 0.1395, 0.0468, 0.3045], ["Si", 0.7934, 0.471, 0.8404], ["Si", 0.1705, 0.4814, 0.7829], ["Si", 0.0991, 0.9762, 0.8352], ["O", 0.5771, 0.9, 0.3395], ["O", 0.0883, 0.0996, 0.8875]]}, "run_times": ["r²SCAN and HSE06 on the channel's crystal in our DFT code (8 atoms): 26 s on 16 vCPUs (Intel Xeon).", "melt and quench of the insulator on the channel with PET-MAD, 10 runs (239 atoms): 559 to 1,452 s each on 16 vCPUs (AMD EPYC, Intel Xeon).", "r²SCAN relaxation of the stack in our DFT code, 10 runs (239 atoms): 75 to 259 s each on 16 vCPUs (AMD EPYC, Intel Xeon).", "melt, quench and vibrations of the glass with PET-MAD, on its energy's gradient, 6 runs (122 atoms): 3,114 to 6,176 s each on 4 vCPUs (AMD EPYC, Intel Xeon).", "r²SCAN relaxation of the glass in our DFT code, 6 runs (122 atoms): 150 to 490 s each on 16 vCPUs (AMD EPYC, Intel Xeon).", "levels of the glass in our DFT code, once with HSE06 and twice with dielectric-dependent PBE0, 6 runs (122 atoms): 171 to 415 s each on 16 vCPUs (AMD EPYC, Intel Xeon)."]}